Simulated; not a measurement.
{"formula": "HgZnS2", "space_group": "Cm", "property": "point defect", "of": {"defect": "S on Zn's site", "site": ["Zn", "2a", 0.4916, 0, 0.4785]}, "method": {"name": "r²SCAN supercell at one k-point, searched from several starting structures in PBEsol, corrected for its size, and set against HSE06's band edges", "program": "VASP 6.6.1, with our DFT code for the band edges and the permittivity, and pydefect 0.10.1 for the correction"}, "caution": "Some of these results are doubtful; see the notes after them.", "values": {"host_band_gap_eV": 1.52, "stable_charges": [3, 2, 1, 0], "further_charges_may_be_stable": true, "transition_levels": [{"charges": "+3/+2", "above_valence_band_eV": 0.13, "below_conduction_band_eV": 1.39}, {"charges": "+2/+1", "above_valence_band_eV": 0.32, "below_conduction_band_eV": 1.2}, {"charges": "+1/0", "above_valence_band_eV": 0.65, "below_conduction_band_eV": 0.87}], "formation_energy_with_fermi_level_at_valence_band_top_eV": {"+4": 1.03, "+3": 0.91, "+2": 1.04, "+1": 1.36, "0": 2.01}, "formation_energy_with_fermi_level_in_mid_gap_eV": 2.01, "growth_for_these_energies": {"favours_the_defect": "most", "chemical_potentials_from_elements_at_0_K_eV": {"S": 0.0, "Zn": -1.96}, "in_equilibrium_with": ["the phases into which the crystal would decompose, in its place", "elemental S", "solid ZnS from the Materials Project"]}, "opposite_growth": {"chemical_potentials_from_elements_at_0_K_eV": {"S": -0.48, "Zn": -1.48}, "in_equilibrium_with": ["the phases into which the crystal would decompose, in its place", "elemental Hg", "solid HgS from the Materials Project", "solid ZnS from the Materials Project"], "adds_to_formation_energy_eV": 0.96}, "unpaired_electrons": {"+3": 1, "+2": 0, "+1": 1, "0": 0}, "capture_of_a_carrier": {"charge_before": 1, "captures": "electron", "zero_phonon_line_eV": 0.87, "relaxation_energy_eV": 0.4, "mean_phonon_energy_meV": 22, "huang_rhys_factor": 18.2, "classical_barrier_to_nonradiative_capture_eV": 0.14, "emission_peak_if_radiative_eV": 0.47, "emission_width_at_300_K_eV": 0.35}}, "structure": {"cell": {"a": 13.21, "b": 3.96, "c": 6.98, "beta": 99.4}, "sites": [["Hg", "2a", 0, 0, 0], ["Hg", "2a", 0.2428, 0, 0.7271], ["Zn", "2a", 0.4916, 0, 0.4785], ["Zn", "2a", 0.7483, 0, 0.2392], ["S", "2a", 0.1968, 0, 0.0686], ["S", "2a", 0.4386, 0, 0.7799], ["S", "2a", 0.6703, 0, 0.5165], ["S", "2a", 0.9279, 0, 0.317]], "relaxed_in": "r²SCAN", "starting_structure": "a calculated one from the Alexandria database"}, "ground_state": {"method": "r²SCAN", "program": "our DFT code", "energy_above_hull_meV_per_atom": 29, "magnetic_order": "none"}, "notes_on_the_results": {"notes": ["Charges from +4 to 0 were calculated, in a supercell of 48 atoms whose images lie 10.6 Å apart. There, at one mean-value k-point, away from Γ, VASP relaxed 21 defect structures with PBEsol, and then, with r²SCAN, the best at each charge that the defect held. A relaxation stops, often at its first step in the second functional, once it is predicted to gain under 4 meV more in the first or 8 meV in the second, and that gain is counted. One that runs out of steps may have up to 50 meV left. The size correction (after Kumagai and Oba) uses a static permittivity of 12.5 to 16.0 by axis. Of two sites it is on the one that is lowest at a charge of +4, by 0.05 eV in PBEsol. Its other charges were started only there, and on another site its levels may differ.", "Aligned by the mean electrostatic potential, HSE06's valence-band top lies 0.38 eV below r²SCAN's, and its conduction-band bottom 0.24 eV above r²SCAN's, whose gap is 0.90 eV with the supercell's settings. These values leave out spin–orbit coupling, which hardly changes the ground state's gap. Unless it is said below, a deep level stays put while those edges move, so its depth changes by that edge's shift.", "At a charge of +3, with one unpaired electron and 67% of the atoms' spin on two S, it has 2 S at 1.97 to 2.09 Å, where Zn had 4 S at 2.32 to 2.36 Å (of which 2 S are now 2.79 to 3.41 Å away), and lies 0.9 Å off the site, and one S atom has moved 1.9 Å off its site, and two S have formed a bond of 2.09 Å. At a charge of +2, it has 2 S at 1.97 to 2.11 Å, where Zn had 4 S at 2.32 to 2.36 Å (of which 2 S are now 2.72 Å away), and lies 0.3 Å off the site. At a charge of +1, with one unpaired electron and 58% of the atoms' spin on two S, it has 2 S at 2.06 Å, where Zn had 4 S at 2.32 to 2.36 Å (of which 2 S are now 2.91 to 2.99 Å away), and lies 0.7 Å off the site. At a charge of 0, it has 2 S at 2.11 Å, where Zn had 4 S at 2.32 to 2.36 Å (of which 2 S are now 2.84 to 3.29 Å away), and lies 0.9 Å off the site.", "At a charge of +4 it or the atoms near it can rearrange, but the best such structure that was found misses being stable by 0.12 eV where it comes nearest: it has 3 S at 2.05 to 2.10 Å, where Zn had 4 S at 2.32 to 2.36 Å (of which 1 S is now 3.34 Å away), and lies 0.9 Å off the site, and one S atom has moved 1.7 Å off its site, and two S have formed a bond of 2.03 Å.", "These energies put the crystal 29 meV per atom above its competing phases of other formulas, which is within the functional's error, so it is taken as level with them, which narrows the chemical potentials' range or fixes them.", "At a charge of +1 the defect can capture an electron from the conduction-band bottom, which frees 0.87 eV. The atoms then move, by 5.6 amu^½ Å in mass-weighted distance, and give 0.40 eV to phonons, so the emission peaks at 0.47 eV. Of that relaxation, 0.13 eV is the correction for the cell's size, mostly for the ions' polarisation beyond it. The motion and its forces are only those within the cell. By the forces that set off that motion, the phonons' mean energy is 22 meV, and so the Huang–Rhys factor is 18. That makes the band 0.22 eV wide at half its height in the cold, and 0.35 eV at 300 K. The two states' parabolas cross 0.14 eV up, which is the classical barrier to capture without light. Any error in HSE06's gap passes into these energies. Stiff modes rule the phonons' mean energy, so the Huang–Rhys factor is a lower bound. In our tests in GaN, this method's emission peaks were 0.15 to 0.9 eV too low.", "No run was made at a negative charge, since the search stops where PBEsol shows no level of the defect's own for more electrons, so such a state isn't ruled out. That near the valence-band top, and at so high a charge, (+3/+2) may not lie in the gap at all, given the error of the correction for the cell's size.", "The size correction reaches 2.0 eV, so the energy at a charge of +4 is less sure. The level (+3/+2) lies inside r²SCAN's own valence band, and would leave the gap if it moved with that edge to HSE06's. The level (+2/+1) lies inside r²SCAN's own valence band, and would leave the gap if it moved with that edge to HSE06's. The charge +2 is stable by only 0.10 eV, which is within this method's error, so it may not be stable at all. Only the nearest neighbours are listed, so longer bonds may be left out.", "The remaining notes are on the crystal's structure and ground state.", "Without spin–orbit coupling, a narrow gap in r²SCAN of a compound of Sb, Te, Hg or Tl can be too wide as well as too narrow."], "on_the_method": {"known_error": "This sort of defect wasn't checked systematically, but donors' levels deeper than 0.1 eV were 0.4 eV from measured ones on average, and anion vacancies' 0.6 eV; formation energies were 0.5 eV off for Schottky and Frenkel pairs, nearly all in halides, and a like calculation of neutral oxygen vacancies was 0.8 eV off."}}, "run_times": {"this_property": ["Our DFT code, r²SCAN single point (8 atoms, 60 k-points): 12 s on 4 vCPUs (Intel Xeon).", "Our DFT code, HSE06 single point (8 atoms, 80 k-points): 56 s on 16 vCPUs (Intel Xeon).", "Our DFT code, r²SCAN single point with band energies (8 atoms, 135 k-points, bands at 4 k-points): 21 s on 4 vCPUs (Intel Xeon).", "Our DFT code, r²SCAN DFPT Γ-point phonons, permittivity and Born charges with their ground state (8 atoms, 128 k-points, further k-points of its own for the field's response): 67 s on 16 vCPUs (AMD EPYC).", "pydefect, finite-size charge corrections, 21 runs: 2 to 3 s each on 4 vCPUs, summing to 52 s.", "Its runs, timed or not, include those on the perfect crystal, and any on an element, but not those behind its hull of competing phases."]}}